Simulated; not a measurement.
{"formula": "Bi3O3(AsO4)", "space_group": "R3m", "property": "Bader charges", "method": {"name": "r²SCAN, with Bader's analysis of the density", "program": "our DFT code", "known_error": "In our tests on over 100 crystals, our DFT code's and VASP's mean charges of an element differed by 0.01 e in the median, and by about 0.3 e at most, in perchlorates, where our DFT code's match a calculation with all the electrons."}, "notes": ["A Bader charge is not an oxidation state: in a salt it's usually smaller, and in an alloy it also counts how the atoms share the space.", "Our own script averages the atoms' charges, and gives any maximum of the density on a bond between two like atoms of a non-metal or metalloid to those atoms.", "The values leave out spin–orbit coupling.", "The remaining notes are on the crystal's structure and ground state.", "With spin–orbit coupling a gap in r²SCAN is usually too narrow, so it needn't be nearer the real one than the gap without."], "structure": {"cell": {"a": 7.977, "c": 9.29}, "sites": [["Bi", "9b", 0.1563, 0.8437, 0], ["As", "3a", 0, 0, 0.6456], ["O", "3a", 0, 0, 0.8309], ["O", "9b", 0.2083, 0.7917, 0.7457], ["O", "9b", 0.2177, 0.7823, 0.2473]], "relaxed_in": "r²SCAN", "starting_structure": "a calculated one, made by putting other elements into a structure from the Materials Project or the Crystallography Open Database and relaxing it with the learned potential PET-OMat"}, "values": {"mean_charges_e": {"Bi": 1.98, "As": 2.8, "O": -1.25}, "mean_basin_volumes_Å3": {"Bi": 20.1, "As": 7.5, "O": 14.7}}, "ground_state": {"method": "r²SCAN", "program": "our DFT code", "energy_above_hull_meV_per_atom": 57, "magnetic_order": "none"}, "notes_on_the_results": {"notes": ["The remaining notes are on the crystal's structure and ground state.", "Without spin–orbit coupling, a wide gap in r²SCAN of an oxide of Bi is typically within about 10% of the measured edge of absorption."]}, "run_times": {"this_property": ["Our DFT code, r²SCAN single point with Bader charges (11 atoms, 256 k-points): 16 s on 4 vCPUs (AMD EPYC)."]}}